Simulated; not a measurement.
{"formula": "V7(PO4)6", "space_group": "P-1", "property": "magnetic ground state among collinear orders", "method": {"name": "r²SCAN+U (U = 1 eV on V)", "program": "dft", "known_error": "On oxides and halides with a U in our tests, it told rightly whether a magnet has a net moment or is an antiferromagnet in 158 of 184, missed measured ordered moments by 0.3 μB on average, and gave an order to 10 of 11 that really have none. Its competing phases and elements may have used any of our builds. Put on one zero, their energies agreed within 0.13 meV per atom in nine of ten, but about one magnetic run in fifty ended in another state."}, "notes": ["The moments are spins alone, and a site's is that within a sphere whose radius is about 0.4 of its atom's shortest bond.", "A label such as V1 counts that element's sites, in the structure's order.", "In our tests on oxides, the gap in r²SCAN with a U missed measured ones by 0.5 eV on average, and was about as often too wide as too narrow."], "caution": "Some of these results are doubtful; see the notes after them.", "structure": {"cell": {"a": 6.398, "b": 8.084, "c": 9.267, "alpha": 106, "beta": 108.43, "gamma": 101.95}, "sites": [["V", "1a", 0, 0, 0], ["V", "2i", 0.0454, 0.7127, 0.5205], ["V", "2i", 0.2746, 0.8107, 0.2829], ["V", "2i", 0.3908, 0.4646, 0.1172], ["P", "2i", 0.0956, 0.593, 0.8367], ["P", "2i", 0.2254, 0.142, 0.7686], ["P", "2i", 0.3982, 0.2418, 0.3725], ["O", "2i", 0.0149, 0.1781, 0.6586], ["O", "2i", 0.0684, 0.5464, 0.6556], ["O", "2i", 0.1309, 0.7868, 0.929], ["O", "2i", 0.1231, 0.5327, 0.1644], ["O", "2i", 0.2088, 0.945, 0.7051], ["O", "2i", 0.2262, 0.1985, 0.9437], ["O", "2i", 0.2471, 0.2862, 0.4659], ["O", "2i", 0.2737, 0.05, 0.2389], ["O", "2i", 0.3057, 0.5335, 0.9167], ["O", "2i", 0.3664, 0.7514, 0.5027], ["O", "2i", 0.4534, 0.2615, 0.773], ["O", "2i", 0.4506, 0.3739, 0.2893]], "relaxed_in": "r²SCAN+U (U = 1 eV on V)", "starting_structure": "a calculated one from the Materials Project"}, "values": {"magnetic_order": "antiferromagnetic", "kind_of_order_is_decided_in_this_method": true, "net_moment_μB_per_formula_unit": 0.0, "site_moments_μB": {"V1": [2.23, -2.23], "V2": [1.53, -1.53], "V3": [2.17, -2.17], "V4": [1.54, -1.54]}, "list_of_orders": [{"order": "the ground state's order (spins opposed in all of the V4–V4 pairs at 3.09 Å, all of the V3–V4 pairs at 3.16 Å, all of the V2–V3 pairs at 3.22 Å and none of the V2–V2 pairs at 3.28 Å)", "energy_meV_per_magnetic_atom": -5.5}, {"order": "spins opposed in all of the V4–V4 pairs at 3.09 Å, all of the V3–V4 pairs at 3.16 Å, none of the V2–V3 pairs at 3.22 Å and none of the V2–V2 pairs at 3.28 Å", "energy_meV_per_magnetic_atom": -3.1}, {"order": "spins opposed in all of the V4–V4 pairs at 3.09 Å, none of the V3–V4 pairs at 3.16 Å, none of the V2–V3 pairs at 3.22 Å and none of the V2–V2 pairs at 3.28 Å", "energy_meV_per_magnetic_atom": -2.9}, {"order": "parallel spins", "energy_meV_per_magnetic_atom": 0}]}, "ground_state": {"method": "r²SCAN+U", "program": "dft", "energy_above_hull_meV_per_atom": 11}, "notes_on_the_results": {"notes": ["By their coarse meshes of k-points, the list's energies can be several meV off.", "Spins are opposed in all of the V4–V4 pairs at 3.04 Å and in all of the V3–V4 pairs at 3.16 Å.", "This is the lowest state found from 49 collinear starts. The list's distances and energies, per V, are from rougher runs with fewer k-points, on the structure relaxed from parallel spins. With the two compared states relaxed and with the full k-points, this state lies 8.1 meV per V below parallel spins. The list leaves out further states, from −2.4 up.", "The electrons with a U may settle in several states, and this is the lowest that a search found in this cell."]}}